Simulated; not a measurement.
{"formula": "La5CoAu2", "space_group": "Pbam", "property": "orbital make-up of the electronic states", "method": {"name": "r²SCAN, with Löwdin's projections of the states", "program": "our DFT code", "known_error": "In our tests on 61 crystals, our DFT code and VASP agreed within 0.05 eV on a centre and 1 point on a share nine times in ten, but another choice of orbitals often changes a share by 10 to 60% of itself, and typically moves a centre by 0.1 eV, or by 0.3 for an early metal's d and 0.7 for a metal's p."}, "notes": ["Our DFT code projects the states on free atoms' orbitals, made orthogonal by Löwdin's method, and our own script averages over energy, so counts and shares are approximate.", "A shell's centre is the mean energy of the middle 80% of its filled states, over all its element's atoms, and its marks are the means around their 10% and 90% points. Its count includes its share of the bonds, so a formally empty shell has one too.", "Energies are from the Fermi level, and states are counted down to −12 eV, or −17 for La 5d. A shell may have gaps between its marks, so its centre is a mean and needn't be a level. Weight in a distant band can pull a mark far out, and the centre too.", "Densities of states are of both spins, and are converged to about 5%, except beside narrow peaks and in dips. Those at the Fermi level are averaged over about 0.1 eV, so beside a steep edge they take in its tail.", "The rest of the states lies in shells that aren't named, such as most elements' outer s, or in no orbital, as between the atoms. Most metals' empty p shells aren't projected on, so their neighbours' counts and shares take in part of that weight.", "The d shell of La is wide enough to take in part of the neighbours' states, so its weight in the filled states and at the Fermi level can be too high.", "The f shell of La is empty in the free atom, so its count is mixed in from other states, and its weight in the filled states and at the Fermi level depends much on the projection.", "These states are calculated without spin–orbit coupling, which would split Au 5d.", "The remaining notes are on the crystal's structure and ground state.", "r²SCAN puts the magnetic metals Cr, Fe and Co too low in energy beside many of their compounds, so one that has been made can seem unstable, most of all where that element is among its competing phases."], "values": {"filled_shells": {"La 5d": {"electrons_per_atom": 2.3, "centre_eV": -1.55, "lower_mark_eV": -4.6, "upper_mark_eV": -0.2}, "La 4f": {"electrons_per_atom": 0.2, "centre_eV": -1.5, "lower_mark_eV": -4.6, "upper_mark_eV": -0.1}, "Co 3d": {"electrons_per_atom": 7.9, "centre_eV": -1.84, "lower_mark_eV": -2.3, "upper_mark_eV": -1.3}, "Au 5d": {"electrons_per_atom": 9.5, "centre_eV": -4.96, "lower_mark_eV": -5.2, "upper_mark_eV": -4.7}}, "states_at_the_fermi_level_per_eV_per_atom": 1.09, "mean_states_per_eV_per_atom_in_ranges_from_the_fermi_level": {"−1.5 to 0 eV": 0.85, "−0.3 to 0 eV": 1.02, "0 to 0.3 eV": 0.99, "0 to 1.5 eV": 1.3}, "shares_at_the_fermi_level_percent": {"La 5d": 69, "La 4f": 7, "Co 3d": 4, "Au 5d": 2, "the rest": 18}, "states_at_the_fermi_level_per_eV_per_atom_of_its_element": {"La 5d": 1.2, "La 4f": 0.13, "Co 3d": 0.39, "Au 5d": 0.073}}, "structure": {"cell": {"a": 9.006, "b": 12.851, "c": 4.025}, "sites": [["La", "2a", 0, 0, 0], ["La", "4g", 0.1539, 0.2933, 0], ["La", "4h", 0.1642, 0.5673, 0.5], ["Co", "2c", 0, 0.5, 0], ["Au", "4h", 0.0684, 0.824, 0.5]], "relaxed_in": "r²SCAN", "starting_structure": "a calculated one from the Alexandria database"}, "ground_state": {"method": "r²SCAN", "program": "our DFT code", "energy_above_hull_meV_per_atom": 9, "magnetic_order": "none"}, "notes_on_the_results": {"notes": ["Within 1.5 eV of the Fermi level the density of states, per eV and atom and averaged over about 0.1 eV, is highest (1.90) at +1.35 eV. Within 1.5 eV of the Fermi level it is lowest (0.47) at −0.85 eV."]}, "run_times": {"this_property": ["Our DFT code, r²SCAN single point with density of states (16 atoms, 108 k-points, 640-point k-mesh for the density of states): 77 s on 16 vCPUs (AMD EPYC)."]}}